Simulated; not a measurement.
{"formula": "TiPtSn", "space_group": "F-43m", "property": "relaxed structure and ground state", "method": {"name": "PBEsol", "program": "dft", "in_general": "The crystal is relaxed with density functional theory in a plane-wave PAW code, using PBEsol, a GGA functional, with spin. DFT starts from a learned potential's guess (PET-MAD or PET-OMat) where that lies near the starting structure, and from the starting structure too where the guess goes far. A few collinear magnetic orders are tried wherever a moment survives, and the relaxation keeps the starting symmetry unless such an order lowers it. All this is at 0 K, for perfectly ordered crystals, without zero-point energy, spin–orbit coupling, a Hubbard U or long-range dispersion forces."}, "values": {"volume_Å3_per_atom": 19.43, "density_g_per_cm3": 10.3, "formation_energy_eV_per_atom": -0.845, "band_gap_eV": 0.81, "least_direct_gap_eV": 1.53, "magnetic_order": "none"}, "structure": {"cell": {"a": 6.155}, "sites": [["Ti", "4a", 0, 0, 0], ["Pt", "4c", 0.25, 0.25, 0.25], ["Sn", "4b", 0.5, 0.5, 0.5]], "relaxed_in": "PBEsol", "starting_structure": "a measured one from the Crystallography Open Database", "before_relaxation": {"space_group": "F-43m", "cell": {"a": 6.16}, "sites": [["Ti", "4a", 0, 0, 0], ["Pt", "4c", 0.25, 0.25, 0.25], ["Sn", "4b", 0.5, 0.5, 0.5]]}}, "measured": ["Measured at an unlisted temperature: a = 6.160 Å (Palstra et al., Journal of Magnetism and Magnetic Materials 67, 331, 1987; COD 1522660). The relaxed volume is 0.2% smaller."], "notes_on_the_results": {"notes": ["Relaxed TiPtSn: space group F-43m, 3 atoms in the primitive cell, 19.43 Å³ per atom, 10.30 g/cm³", "Neighbours: Ti has 4 Pt at 2.67 Å and 6 Sn at 3.08 Å. Pt has 4 Sn at 2.67 Å and 4 Ti at 2.67 Å. Sn has 4 Pt at 2.67 Å and 6 Ti at 3.08 Å.", "Formation energy: −0.845 eV per atom, from ω-Ti (space group P6/mmm; PBEsol puts this form 14 meV per atom lower than hcp Ti), fcc Pt (space group Fm-3m) and white Sn (space group I4_1/amd; PBEsol puts this form 26 meV per atom lower than grey Sn).", "Magnetism: no moments survive from a start with parallel spins.", "Band gap (PBEsol): 0.81 eV, indirect, from Γ to X. The least direct gap is 1.53 eV, at a point near k = (0.29, 0.29, 0). Here k is in the reciprocal axes of the conventional cell."]}, "run_times": {"this_calculation": ["PBEsol single point, 3 runs (3 atoms): from 5 s (6×6×6 k-mesh, spin-polarised) to 5 s (9×9×9 k-mesh) on 4 vCPUs (Intel Xeon), summing to 15 s.", "PBEsol relaxation (3 atoms, 7×7×7 k-mesh, 4 steps): 7 s on 4 vCPUs (Intel Xeon).", "PBEsol single point with band energies, 3 runs (3 atoms, 7×7×7 k-mesh): from 5 s (bands at 12 k-points) to 7 s (bands at 73 k-points) on 4 vCPUs (Intel Xeon), summing to 17 s.", "Together these used 2.6 vCPU-minutes."]}}